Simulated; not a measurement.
{"formula": "ZnGa3Al3", "space_group": "P6_3/m", "property": "Bader charges", "method": {"name": "r²SCAN, with Bader's analysis of the density", "program": "our DFT code", "known_error": "In our tests on over 100 crystals, our DFT code's and VASP's mean charges of an element differed by 0.01 e in the median, and by about 0.3 e at most, in perchlorates, where our DFT code's match a calculation with all the electrons."}, "notes": ["A Bader charge is not an oxidation state: in a salt it's usually smaller, and in an alloy it also counts how the atoms share the space.", "Our own script averages the atoms' charges, and gives any maximum of the density on a bond between two like atoms of a non-metal or metalloid to those atoms.", "Electrons between the atoms, as in an electride, count as an atom's unless the density has a maximum there."], "values": {"mean_charges_e": {"Zn": -0.27, "Ga": -0.36, "Al": 0.45}, "mean_basin_volumes_Å3": {"Zn": 16.4, "Ga": 18.5, "Al": 14.7}}, "structure": {"cell": {"a": 7.456, "c": 4.816}, "sites": [["Zn", "2c", "1/3", "2/3", 0.25], ["Ga", "6h", 0.0485, 0.2454, 0.25], ["Al", "6h", 0.4775, 0.3827, 0.25]], "relaxed_in": "r²SCAN", "starting_structure": "a calculated one from the Alexandria database"}, "ground_state": {"method": "r²SCAN", "program": "our DFT code", "energy_above_hull_meV_per_atom": 137, "magnetic_order": "none"}, "run_times": {"this_property": ["Our DFT code, r²SCAN single point with Bader charges (14 atoms, 539 k-points): 8 s on 16 vCPUs (AMD EPYC)."]}}